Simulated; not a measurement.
{"formula": "BP0.492As0.508", "space_group": "F-43m", "property": "random alloy", "of": {"alloy": "BP1-xAsx", "x": 0.508}, "method": {"name": "r²SCAN on a special quasirandom cell of 130 atoms, at 0 K and without the entropy of mixing; the gap is HSE06's without spin–orbit coupling, self-consistent on one k-point, plus what a dense mesh adds in the end members, and with degenerate band edges averaged", "program": "The DFT code, and icet 4.0 for the arrangement", "known_error": "In our tests on 14 alloys of tetrahedral semiconductors, the gap (with spin–orbit coupling, where that was calculated) was on average 0.2 eV narrower than the measured one (mostly at low temperature); outside the nitrides the bowing was on average 0.1 eV off, and usually too small; and six alloys' interaction parameters lay on average 0.03 eV from those fitted to phase diagrams, usually above."}, "notes": ["The distances are means over each shared site's 4 nearest atoms.", "Our list of phases has no other structure of this formula, so none was compared.", "Coordinates of k are in the reciprocal axes of the conventional cell."], "structure": {"cell": {"a": 4.661}, "sites": [["B", "4a", 0, 0, 0], [{"P": 0.492, "As": 0.508}, "4c", 0.25, 0.25, 0.25]], "relaxed_in": "r²SCAN", "starting_structure": "one between the relaxed BP and BAs, both begun in the structure of BP, which is a measured one from the Crystallography Open Database"}, "values": {"band_gap_eV": 1.87, "band_gap_with_spin_orbit_eV": 1.83, "gap_type": "indirect", "valence_top_at": "Γ", "conduction_bottom_at": "near k = (0.83, 0, 0)", "bowing_at_this_x_eV": 0.1, "end_members_gaps_in_this_structure_eV": {"BP": 1.96, "BAs": 1.84}, "mixing_energy_meV_per_atom": 11.5, "interaction_parameter_eV_per_shared_site": 0.092, "formation_energy_eV_per_atom": -0.28, "density_g_per_cm3": 4.21, "volume_Å3_per_atom": 12.65, "volume_above_vegards_law_percent": -0.1, "mean_nearest_neighbour_distances_Å": {"B–P": 1.98, "B–As": 2.06}}, "ground_state": {"method": "r²SCAN", "program": "dft", "energy_above_hull_meV_per_atom": 26}, "notes_on_the_results": {"notes": ["The gap with spin–orbit coupling is HSE06's, less the 0.04 eV that the coupling takes from r²SCAN's gap in this cell.", "Among measured and predicted phases the hull is of BP (F-43m), B6P (R-3m) and As, and lies 14 meV per atom below the end members in this structure, from which the mixing energy is taken.", "The structure is the supercell's average, in BP's symmetry, and the atoms lie up to 0.12 Å from its sites. A learned potential took the relaxation's first steps, and DFT finished it.", "The formation energy is relative to α-rhombohedral B, black P (measured enthalpies start from red P or else from white P, which lies higher) and black As (not its usual form)."]}, "run_times": {"this_property": ["r²SCAN single point, 6 runs (2 atoms): from 1 s (12×12×12 k-mesh) to 6 s (520 k-points) on 4 vCPUs, summing to 18 s.", "r²SCAN relaxation, 2 runs (2 atoms, 7×7×7 k-mesh): 1 s (3 steps) and 2 s (4 steps) on 4 vCPUs.", "r²SCAN relaxation (130 atoms, 2×2×2 k-mesh, 4 steps): 13 min on 16 vCPUs (Intel Xeon).", "r²SCAN single point with band energies, 6 runs (2 atoms): from 1 s (7×7×7 k-mesh, bands at 97 k-points) to 3 s (65 k-points, bands at 3 k-points) on 4 vCPUs, summing to 12 s.", "r²SCAN single point with band energies (130 atoms, 1 k-point, bands at 16 k-points): 5.5 min on 16 vCPUs (AMD EPYC).", "The learned potential PET-MAD, first guess at the structure, which DFT may not use (2 atoms): 10 s on 4 vCPUs (Intel Xeon).", "The learned potential PET-MAD, relaxations of the shaken end members, with the choice of their supercell (130 atoms): 46 s on 4 vCPUs (Intel Xeon).", "HSE06 single point with band energies, 4 runs (2 atoms, bands at 3 k-points): from 4 s (65 k-points) to 7 s (8×8×8 k-mesh) on 16 vCPUs (AMD EPYC), summing to 23 s.", "icet and the learned potential PET-MAD, search for a special quasirandom structure, and its relaxation to start DFT from (130 atoms): 28 s on 4 vCPUs (Intel Xeon).", "r²SCAN+SOC single point with band energies, 2 runs (2 atoms, 65 k-points, bands at 3 k-points): 5 to 11 s each on 4 vCPUs (Intel Xeon).", "r²SCAN+SOC single point with band energies (130 atoms, 1 k-point, bands at 2 k-points): 21 min on 16 vCPUs (AMD EPYC).", "HSE06 single point with unfolded bands (130 atoms, 1 k-point, bands at 3 k-points): 9.8 min on 16 vCPUs (AMD EPYC).", "Together these used 13 vCPU-hours.", "Its runs, timed or not, include those on its pure end members."]}}